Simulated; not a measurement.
{"property": "the formation energy and dipole of a step, from a vicinal face", "crystal": "fcc Cu", "terrace": "(100)", "step": "the step along [010]", "vicinal_face": "(701)", "PBEsol_sizes_ang": {"terraces' width": 12.49, "step's period": 3.57, "step's height": 1.78}, "series": ["The step along [010] on Cu(100), by the terraces' width", "The step along [010] between (100) terraces, on the (701) faces of fcc crystals, by the crystal"], "method": "Plane-wave PAW DFT in VASP 6.6.1, in r²SCAN+rVV10, PBEsol, RPBE and LDA, with the dataset Cu (made for PBE), a cutoff of 400 eV and 0.3 eV of first-order Methfessel–Paxton smearing, from which the energies are extrapolated to none. In rVV10, b is 11.95. PBEsol relaxed the atoms, keeping their symmetry, until no force passed 0.008 eV/Å, with rough real-space projectors and 16 k-points in the whole zone. Each method's energy is a single point on that structure, stretched to the method's own bulk lattice, on 96 k-points in PBEsol and as dense a mesh in the others. Each slab's energy includes a small correction for the truncation of its Ewald sum. The runs have no spin. There is no spin–orbit, zero-point or thermal term. No reconstruction was tried, though some real faces and edges have one.", "definitions": "A vicinal face is a regular staircase of terraces and steps, each one layer high. The step's energy is the face's energy less that of its terraces, for each period or length of step, so it includes the steps' interaction at this spacing. The terraces' part is read from a straight line through the energies of relaxed flat slabs of 4 to 15 layers, whose single points have 1936 k-points, at as many Cu atoms for the area projected on the terrace. That fit, and the mean that gives the terrace's work function, weight the thicker slabs more. The dipole is the fall in the work function from the flat terrace's, times the face's area for each period of step and the vacuum's permittivity, and is positive with its positive end outward. Each slab was cut from the bulk crystal with a centre of inversion, so that its two faces are alike, and no atom is held. Lengths are in Å, and atoms are listed from the outermost in. Neighbours are those within 3.03 Å as cut. An atom's move and the mean change in its distances to them are from the slab as cut. Its d centre is the mean energy of its filled d states, relative to the Fermi level.", "known_errors": "This method missed our check against 13 measured step energies, some of which are free energies at high temperature. r²SCAN+rVV10's median error was 17% (PBEsol 11%, LDA 14%, RPBE 41%), within our mark of 20%, but only 61% of clearly different pairs came in the right order, where we asked for 80%. Its eight values on Cu, Ag, Pt and Pb were all within 20%, and two on TiN(100) within 31%. On Nb(110) it was five times the measured value, whose surface probably held oxygen. Its dipoles were 28% under the measured one on Cu(111), and 76% under on Pt(111). In PBEsol tests, steps' energies on Cu(111), Cu(100), Ru(0001), Mo(110) and Ir(111) stayed within ±1.5% in slabs 16 to 24 Å thick. Al's were up to 17% higher at 18 Å than at 24 Å with a denser k-mesh and wider smearing, and their dipoles were up to 3.5 times as large, or of the other sign. From 24 to 36 Å, four of Al's then stayed within ±3%, though their dipoles still moved by 10 to 28%. One on Ir(110) varied by ±9% from 18 to 30 Å, one on Pb(100) by ±10% from 18 to 24 Å, and one on Pb(111) by ±13% from 18 to 36 Å. On wide terraces of Cu and Ag, a k-mesh 1.7 times as dense each way moved them by 1 to 3%. Relaxing in each method moved those on Cu, Ru, Mo and TiN(100) by at most 0.5%. None of 13 steps found a lower structure when shaken in a cell twice as long.", "step_energy_meV_per_period": {"r²SCAN+rVV10": 328, "PBEsol": 313, "RPBE": 231, "LDA": 334}, "step_energy_meV_per_ang": {"r²SCAN+rVV10": 91.9, "PBEsol": 87.6, "RPBE": 62.9, "LDA": 94.6}, "agreement": "The methods agree on its sign, and their range is 34% of their mean.", "changes_in_PBEsol's_energy_per_period_in_numerical_checks": {"a slab about 13 Å thick in place of 18": "+0 meV (0%)", "a k-mesh about 1.25 times as coarse each way": "-15 meV (5%)", "the two flat slabs of the nearest thicknesses in place of the line through all": "+2 meV (1%)"}, "vicinal_face's_surface_energy_J_per_m2": {"r²SCAN+rVV10": 2.09, "PBEsol": 1.882, "RPBE": 1.29, "LDA": 2.072}, "vicinal_face's_work_function_eV": {"r²SCAN+rVV10": 4.52, "PBEsol": 4.55, "RPBE": 4.24, "LDA": 4.82}, "step_dipole_debye_per_period": {"r²SCAN+rVV10": 0.106, "PBEsol": 0.1, "RPBE": 0.095, "LDA": 0.095}, "change_in_PBEsol's_dipole_on_the_thinner_slab": "-0.001 debye (1%)", "in_PBEsol": {"missing_neighbours_per_period_beyond_the_terraces'": 2.0, "estimate_from_the_terrace's_energy_and_square_roots_of_neighbour_counts_meV_per_period": 397, "fall_in_the_step's_energy_by_relaxation_meV_per_period": 58, "slab": {"face": "(701)", "atoms": {"Cu": 71}, "thickness_in_the_terrace's_layers": 10.1, "cell_ang": [[3.57, 0.0, 0.0], [0.0, 12.62, 0.0], [0.0, 0.0, 29.7]], "upper_face's_atoms_that_lack_neighbours": ["Cu at 1.78 11.29 23.56; 6 neighbours; moved by +0.00 -0.07 -0.13; bonds -2.6%; d centre -2.30 eV", "Cu at 0.00 9.57 23.34; 8 neighbours; moved by +0.00 -0.02 -0.09; bonds -1.3%; d centre -2.48 eV", "Cu at 1.78 7.82 23.11; 8 neighbours; moved by +0.00 +0.00 -0.07; bonds -0.9%; d centre -2.46 eV", "Cu at 0.00 6.06 22.88; 8 neighbours; moved by +0.00 +0.01 -0.05; bonds -0.8%; d centre -2.46 eV", "Cu at 1.78 4.30 22.63; 8 neighbours; moved by +0.00 +0.01 -0.04; bonds -0.9%; d centre -2.45 eV", "Cu at 0.00 2.54 22.40; 8 neighbours; moved by +0.00 +0.02 -0.02; bonds -0.9%; d centre -2.45 eV", "Cu at 1.78 0.79 22.21; 9 neighbours; moved by +0.00 +0.03 +0.04; bonds -0.3%; d centre -2.54 eV", "Cu at 0.00 11.67 21.96; 11 neighbours; moved by +0.00 +0.05 +0.04; bonds -0.4%; d centre -2.82 eV"]}}, "terrace's_surface_energy_J_per_m2": {"r²SCAN+rVV10": 1.994, "PBEsol": 1.789, "RPBE": 1.225, "LDA": 1.971}, "terrace's_work_function_eV": {"r²SCAN+rVV10": 4.61, "PBEsol": 4.64, "RPBE": 4.31, "LDA": 4.9}, "bulk_lattices_ang": {"r²SCAN+rVV10": {"a": 3.571}, "PBEsol": {"a": 3.57}, "RPBE": {"a": 3.677}, "LDA": {"a": 3.528}}, "run_times": ["r²SCAN+rVV10 fit of a bulk lattice, in VASP (1 atoms): 269 s on 16 vCPUs (AMD EPYC).", "PBEsol fit of a bulk lattice, in VASP (1 atoms): 50 s on 16 vCPUs (AMD EPYC).", "RPBE fit of a bulk lattice, in VASP (1 atoms): 55 s on 16 vCPUs (AMD EPYC).", "LDA fit of a bulk lattice, in VASP (1 atoms): 34 s on 16 vCPUs (AMD EPYC).", "PBEsol relaxation of a slab, in VASP, 2 runs (51 to 71 atoms): 670 to 1,651 s each on 32 vCPUs (AMD EPYC).", "r²SCAN+rVV10 single point of a slab, in VASP (71 atoms): 13,739 s on 32 vCPUs (AMD EPYC).", "PBEsol relaxation of a slab, in VASP, 12 runs (4 to 15 atoms): 52 to 843 s each on 16 vCPUs (AMD EPYC).", "r²SCAN+rVV10 single point of a slab, in VASP, 13 runs (4 to 15 atoms): 203 to 3,147 s each on 16 vCPUs (AMD EPYC).", "PBEsol single point of a slab, in VASP, 3 runs (51 to 71 atoms): 2,467 to 3,628 s each on 32 vCPUs (AMD EPYC).", "PBEsol single point of a slab, in VASP, 12 runs (4 to 15 atoms): 69 to 929 s each on 16 vCPUs (AMD EPYC).", "RPBE single point of a slab, in VASP (71 atoms): 2,747 s on 32 vCPUs (Intel Xeon).", "RPBE single point of a slab, in VASP, 12 runs (4 to 15 atoms): 66 to 884 s each on 16 vCPUs (AMD EPYC).", "LDA single point of a slab, in VASP (71 atoms): 3,072 s on 32 vCPUs (AMD EPYC).", "LDA single point of a slab, in VASP, 12 runs (4 to 15 atoms): 57 to 1,353 s each on 16 vCPUs (AMD EPYC)."]}